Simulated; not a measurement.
{"formula": "Cr2MnGa", "space_group": "Imm2", "property": "magnetocrystalline anisotropy and orbital moments", "method": {"name": "r²SCAN with spin–orbit coupling, in the projected form, by second variation, summed by tetrahedra", "program": "dft", "known_error": "On 20 ferromagnetic metals in our tests, given their measured structures and orders, it had the measured easy direction for 16 and the anisotropy constant within a factor of two for 10, but another order can reverse its sign. r²SCAN has no unique form for spins that can tilt. On 60 random magnets with small cells, in the DFT code but with smearing, older PAW data and coarser k-meshes, the spin–orbit part in its multicollinear form, which we trust less, differed from the projected form's by a median of 21%, and had the other sign for 6. In the projected form, second variation came within 10% of self-consistent runs for 56 of the 58 of those that had both."}, "notes": ["The remaining notes are on the crystal's structure and ground state.", "r²SCAN puts the magnetic metals Cr, Fe and Co too low in energy beside many of their compounds, so one that has been made can seem unstable, most of all where that element is among its competing phases.", "r²SCAN can give a metal moments that are too large, or that the real one lacks, and can choose the wrong order.", "r²SCAN's large moments on Cr made several metals' volumes over 5% too large in our tests."], "caution": "The crystal's structure or ground state is in some doubt; see the notes after the results.", "structure": {"cell": {"a": 3.153, "b": 4.228, "c": 8.432}, "sites": [["Cr", "2a", 0, 0, 0], ["Cr", "2b", 0, 0.5, 0.2558], ["Mn", "2a", 0, 0, 0.51], ["Ga", "2b", 0, 0.5, 0.7591]], "relaxed_in": "r²SCAN", "starting_structure": "a calculated one from the Open Quantum Materials Database"}, "values": {"anisotropy_constant_MJ_per_m3": 0.12, "anisotropy_energy_meV_per_magnetic_atom": 0.014, "easy_axis": "a", "hard_axis": "c", "direction_is_clear_of_the_k_point_error": true, "orbital_moments_μB": {"spins along a": {"Cr1": -0.013, "Cr2": -0.015, "Mn": 0.01}, "spins along b": {"Cr1": -0.011, "Cr2": -0.015, "Mn": 0.01}}}, "ground_state": {"method": "r²SCAN", "program": "dft", "energy_above_hull_meV_per_atom": 44, "magnetic_order": "antiferromagnetic", "kind_of_order_is_decided_in_this_method": null}, "notes_on_the_results": {"notes": ["In the calculated order, spins are opposed in all of the Cr1–Cr2 pairs at 2.59 Å and in all of the Cr2–Mn pairs at 2.60 Å. An element's sites are numbered as they come in the structure. The real crystal's pattern can be another.", "Spin–orbit coupling is added to the collinear state by second variation. In r²SCAN the spin moments within atomic spheres are Cr1 ±2.98, Cr2 ±2.92, Mn ±3.57, Ga ±0.08 μB. The magnetic atoms are taken to be those of Cr1, Cr2 and Mn.", "The easiest direction is a. Spins along b cost 0.0139 meV per magnetic atom more, and along c, the hardest, 0.0400. The barrier between the first two is K = 0.119 MJ/m³, to within about 0.013 from the k-points and how they are summed.", "In meV per magnetic atom, the energy along b less that along a is made of +0.0124 from spin–orbit coupling in second variation with smearing, +0.0032 from removing the smearing and −0.0016 from the dipolar fields between the atoms (without a sample's shape). Half the change in each element's spin–orbit energy is Cr +0.0196, Mn −0.0135, Ga +0.0065. That splits what two elements cause together equally between them, and would add up to the first part if second order were exact.", "Orbital moments are means over a site's atoms, projected on orthogonalised (Löwdin) atomic orbitals, in second variation, and positive where parallel to the atom's spin.", "The dipolar part is summed over the spin density of the run without spin–orbit coupling. It leaves out each atom's field on itself, taking an atom to be all the points that lie nearest to it. With touching spheres as the atoms, it would be −0.0030 meV per magnetic atom, in place of −0.0016.", "In its projected form, r²SCAN sees the spin density only along the direction that is being tested, so a tilt of the spins away from that direction has no exchange field.", "The finest k-mesh has 3,920 points. The directions' energies are summed on it by tetrahedra, which have no smearing but converge more slowly with the k-mesh. The density, the spin and orbital moments and the elements' shares have a Gaussian smearing of 0.1 eV. The PAW data and the cutoff, of 528 eV, are the defaults of the DFT code.", "The anisotropy is for 0 K, and includes the dipolar energy. We haven't tested the orbital moments against measurements. The anisotropy belongs to the distorted crystal, and can be quite different in space group F-43m, with which the relaxation began.", "The remaining notes are on the crystal's structure and ground state.", "The crystal's relaxation began in space group F-43m with 4 atoms in the primitive cell, and didn't keep that symmetry.", "The magnetic order is undecided, since the runs disagree on how the lowest states rank.", "Whether the kind of magnetic order is decided isn't given."]}, "run_times": {"this_property": ["r²SCAN single point (8 atoms, 490 k-points, spin-polarised): 42 s on 4 vCPUs (Intel Xeon).", "NumPy and SciPy, dipolar sum over the spin density: 3 s on 4 vCPUs (Intel Xeon).", "r²SCAN single point with force-theorem magnetic anisotropy, continued from the converged state (8 atoms, 490 k-points, 3,920-point k-mesh for the non-self-consistent bands, spin-polarised): 6.8 min on 4 vCPUs (Intel Xeon).", "Together these used 30 vCPU-minutes."]}}